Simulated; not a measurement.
{"fragment": "CH2CHCCHCHCHC", "formula": "C7H6", "face": "Rh(111)", "about": "Part of a network of reactions for the thermal atomic layer deposition of Rh on itself. The slab was cut from the crystal at rev-vdW-DF2's lattice (a = 3.811 Å), and is 6.6 Å thick, with its lowest 50% of atoms held. In rev-vdW-DF2's tests of this slab with Cl, CO and an adatom, a finer k-mesh than the energies' moved an energy of adsorption by up to 0.01 eV (0.6%), a wider cell (where the site was the same) by 0.04 eV (2.1%), and more held layers by 0.06 eV (3.0%), where the percentages are of those energies' mean size. The clean slab has no moment in rev-vdW-DF2, but r²SCAN+rVV10 has a magnetic state that is 3 meV an atom lower, which isn't used.", "method": "Plane-wave PAW DFT. rev-vdW-DF2 made the structures and vibrations, from starts that learned potentials proposed, and r²SCAN+rVV10, optB88-vdW and RPBE are single points on those structures. optB88-vdW is close kin to rev-vdW-DF2, so their agreement shows little, and RPBE has no dispersion, so it binds large fragments too weakly. A star marks what is adsorbed. Each fragment is alone in its cell on a clean face, where a film that grows is crowded and rough. Energies are electronic, with no zero-point energy unless they say so. The slab is Rh64, with its lowest 32 atoms held, in a cell of 1.01 nm² by 22.5 Å, with a dipole correction. Its k-mesh is 2×2 shifted for structures and 3×3 shifted for energies, which are extrapolated from a Gaussian smearing of 0.2 eV. Each energy had a search for lower electronic states. rev-vdW-DF2's also tested for a magnet, and the other methods have spin only where it found one. Free molecules and solids were relaxed in rev-vdW-DF2 too, in cells and meshes of their own, and each method has one cutoff for them and the slab. Atoms count as bonded within 1.22 times the sum of their covalent radii plus 0.1 Å, and hollows of different stacking aren't told apart. Wavenumbers are with the slab held still, so by the reduced mass the stretch of a bond to one of its atoms is too low, by up to about half where that atom is much the lighter.", "search": "The learned potential PET-MAD relaxed 112 starts, which were made by docking it at random sites. It then tried 96 changes to the lowest. Another learned potential relaxed 144 more starts. DFT relaxed 4 of the proposed structures.", "known_errors": ["Against 9 binding energies of H, O and small molecules on Ru, Rh and Ir, derived from measurements, the mean absolute error was 0.33 eV (29% of the mean size) in rev-vdW-DF2, 0.49 (43%) in r²SCAN+rVV10, 0.33 (29%) in optB88-vdW and 0.29 (25%) in RPBE. In rev-vdW-DF2, all of them were too strong. RPBE's error is mostly that of NH₃ and two alkanes, which it binds too weakly or not at all. In rev-vdW-DF2, 7 differences between them of over 0.2 eV (0.61 on average) were 25% off, and 100% had the right sign. So rev-vdW-DF2 missed our pass mark (0.2 eV and 25%, with differences under 50% off and 85% right in sign). Trends between faces are barely tested. No measured case had a halogen, a precursor or a large ligand, or was on Mo or a compound.", "A random 75 early fragments were searched again, about three times as hard and from another seed. In rev-vdW-DF2 that found a state over 0.1 eV lower (3% of a mean formation energy) in 6 of them, by at most 0.8 eV. The larger ones among them had had about 50 to 65 starts on PET-MAD, where later ones have 112."], "first_starts_that_became_something_else_on_PET-MAD": {"cyclo[C(CHCH2)CCHCHCH]*": 3, "cyclo[CCHCH2CH(C)CHCH]*": 2, "cyclo[C(CHCH2)CH(CHC)CH]*": 1}, "formation_energy_eV": {"reaction": "7 CH4(g) → CH2CHCCHCHCHC* + 11 H2(g)", "rev-vdW-DF2": 5.77, "r²SCAN+rVV10": 6.36, "optB88-vdW": 5.96, "RPBE": 8.51, "range": "2.74 eV, 41% of their mean size (0.59 eV without RPBE)", "signs": "agree"}, "in_rev-vdW-DF2": {"bonded": "C to 3 Rh; C to 1 Rh (×5); C to 2 Rh", "bonds_to_the_slab_Å": {"C1–Rh(s)": [1.97, 1.97, 2.05], "C2–Rh(s)": [2.16], "C4–Rh(s)": [2.35], "C6–Rh(s)": [2.16], "C8–Rh(s)": [2.04, 2.11], "C9–Rh(s)": [2.27], "C11–Rh(s)": [2.1]}, "own_bonds_Å": {"C1–C2": 1.43, "C2–C4": 1.46, "C4–C6": 1.42, "C6–C8": 1.45, "C8–C9": 1.42, "C9–C11": 1.46}, "bader_charge_e": -0.57, "bader_charges_e": {"C1": -0.33, "C2": -0.06, "C4": -0.05, "C6": -0.06, "C8": -0.18, "C9": -0.06, "C11": -0.1}, "work_function_eV": {"clean": 5.43, "with_it": 4.47}, "d_band_centre_of_the_bonded_atoms_when_clean_eV": -1.77, "largest_move_of_a_slab_atom_Å": 0.21, "wavenumbers_cm-1": "111 148 198 263 302 321 397 426 443 475 489 512 548 574 650 758 773 791 811 893 930 956 964 1070 1098 1147 1160 1176 1314 1337 1387 1397 1419 2946 2972 3013 3035 3041 3071", "poses_and_their_eV_above_it_on_the_structures_mesh": [["C to 3 Rh; C to 1 Rh (×5); C to 2 Rh", 0.0], ["C to 3 Rh; C to 1 Rh (×5); C to 2 Rh", 0.02], ["C to 3 Rh; C to 1 Rh (×5); C to 2 Rh", 0.05]], "structure_Å": "C1 0.00 0.00 1.29; C2 -0.86 -0.80 2.09; H3 -1.65 -0.35 2.70; C4 -0.59 -2.22 2.29; H5 -1.36 -2.79 2.81; C6 0.70 -2.81 2.19; H7 0.89 -3.74 2.75; C8 1.84 -2.06 1.70; C9 3.17 -2.21 2.17; H10 3.42 -3.07 2.81; C11 4.10 -1.08 2.14; H12 5.09 -1.27 2.57; H13 3.67 -0.12 2.48; Rh(s) -1.39 -0.77 0.00; Rh(s) 1.44 -0.76 0.18; Rh(s) 0.01 1.59 0.14; Rh(s) -0.05 -3.14 0.19; Rh(s) 2.77 -3.09 0.12; Rh(s) 4.14 -0.74 0.06"}, "run_times": ["a search for a fragment's poses with the learned potential PET-MAD (77 atoms): 635 s on 16 vCPUs (AMD EPYC).", "relaxations with a learned potential, and not DFT (77 atoms): 26 s on one shared H100.", "rev-vdW-DF2 relaxation of a slab, 5 runs (64 to 77 atoms): 27 to 125 s each on 16 vCPUs (AMD EPYC).", "rev-vdW-DF2 single point on a slab, with a search for lower electronic states, 3 runs (64 to 77 atoms): 21 to 366 s each on 16 vCPUs (AMD EPYC).", "r²SCAN+rVV10 single point on a slab, with a search for lower electronic states, 2 runs (64 to 77 atoms): 103 to 160 s each on 16 vCPUs (AMD EPYC).", "optB88-vdW single point on a slab, with a search for lower electronic states, 2 runs (64 to 77 atoms): 43 to 61 s each on 16 vCPUs (AMD EPYC).", "RPBE single point on a slab, with a search for lower electronic states, 2 runs (64 to 77 atoms): 26 to 52 s each on 16 vCPUs (AMD EPYC).", "rev-vdW-DF2 force constants of an adsorbate by finite differences in the DFT code, 3 runs (77 atoms): 346 to 537 s each on 16 vCPUs (AMD EPYC)."]}